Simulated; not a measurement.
{"formula": "BaCaSn4", "space_group": "F-43m", "property": "optical response and colour of a metal", "method": {"name": "r²SCAN", "program": "dft", "known_error": "In our tests on 21 metals, its reflectance near 633 nm missed the measured one by 4 percentage points in the median, but by 19 to 28 in copper, TiN and AuAl₂, and in an earlier test by 38 in VN."}, "notes": ["The spectrum is that of independent particles, without local fields or spin–orbit coupling. The free electrons' damping isn't calculated, but taken as 0.1 eV. The transitions between bands are smeared by 0.1 eV, and their lifetimes, which would smooth peaks and dips, are left out.", "A reflectance is a flat surface's at normal incidence, and the colour is that of its mirror reflection in daylight. They and ε are means over polarisations. The film is free-standing and has that mean ε, and the sunlight is AM1.5G. The sphere is far smaller than the wavelength, and a value for a range is a mean over photon energy. The dip is the lowest clear local minimum from 390 to 750 nm, and its place is only rough.", "The lowest plasmon is taken as the first energy at which ε₁ rises through zero with an ε₂ under 2, or under 5 if that zero is sharp. The strongest peak of energy loss can lie far higher. Over 8 eV ε₁ often grazes zero, so the plasmon can be many eV wide, and another zero could have counted. Its energy hasn't been tested against measurement."], "structure": {"cell": {"a": 9.025}, "sites": [["Ba", "4a", 0, 0, 0], ["Ca", "4c", 0.25, 0.25, 0.25], ["Sn", "16e", 0.6279, 0.6279, 0.6279]], "relaxed_in": "r²SCAN", "starting_structure": "a calculated one from the Alexandria database"}, "values": {"unscreened_plasma_energy_of_free_electrons_eV": 2.07, "lowest_plasmon_eV": 11.69, "interband_onset_eV": null, "reflectance_percent": {"450 nm": 55, "550 nm": 68, "633 nm": 75, "650 nm": 76}, "permittivity_at_633_nm": {"ε1": -15, "ε2": 11}, "dip_in_reflectance": {"wavelength_nm": 420, "reflectance_percent": 53}, "interband_ε2": {"0.5 eV": 369, "0.75 eV": 109, "1 eV": 46, "1.25 eV": 22, "1.5 eV": 17, "2 eV": 11, "3 eV": 11, "5 eV": 4.8}, "plasmonic_quality_−ε1/ε2_at_633_nm": 1.3, "colour_CIELAB": {"L*": 86, "a*": 2, "b*": 11, "C*": 11}, "sunlight_absorbed_by_an_opaque_piece_percent": 24, "daylight_through_a_10_nm_film_percent": 35, "absorption_of_a_small_sphere_in_water_um2_per_um3": {"400 to 700 nm": 21, "700 to 1350 nm": 2.3}, "mean_interband_ε2_from_800_to_2500_nm": 85}, "ground_state": {"method": "r²SCAN", "program": "dft", "energy_above_hull_meV_per_atom": 175, "magnetic_order": "none"}, "notes_on_the_results": {"notes": ["With the transitions between bands, the lowest plasmon lies at 11.69 eV, where the mean ε₁ rises through zero and ε₂, with the free electrons' part, is 0.21.", "The mean ε₂ of the transitions between bands is already over 1 at 0.3 eV, the lowest energy that is looked at, so no onset is given. A clear window, in which it stays under 1 just above the plasmon, is looked for only where the plasmon lies under 5 eV.", "The absorption of a small sphere of it in water has no strong, clear peak between 0.5 and 5 eV, but rises to 99 μm² per μm³ by 5 eV. The sphere's plasmon needs ε₁ near −3.5 and a small ε₂."]}, "run_times": {"this_property": ["r²SCAN single point with independent-particle optics (6 atoms, 7×7×7 k-mesh, 98 bands, k·p interpolation between the k-points): 37 s on 4 vCPUs (AMD EPYC)."]}}